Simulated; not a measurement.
{"material": "amorphous Y₆₆Zr₁₈Si₉Hf₇ oxide", "nominal_atomic_percent": {"Hf": 2.62, "O": 62.55, "Si": 3.37, "Y": 24.72, "Zr": 6.74}, "how_its_cells_were_made": "The learned potential PET-MAD-S 1.6 cooled 6 melts of about 100 atoms (starting temperature 3500 to 4000 K) at 77 to 270 K/ps, with its pressure corrected to DFT's, to 45% of their starting temperature, and then to 300 K in a few ps. VASP, in r²SCAN+rVV10 without spin, then relaxed each glass's atoms and volume at 0 K. Springs kept the hot anions from pairing. So fast a quench leaves more disorder than a real glass has, and the composition may really crystallise or unmix.", "cells": 6, "density": {"method": "The volume that VASP's r²SCAN+rVV10 gave after the learned potential's quench.", "known_error": "It was 4% from the measured density (root mean square) in 45 oxide glasses and dense films.", "g_per_cm3": 5.3}, "thermal_conductivity": {"method": "Calculated by the harmonic theory of Allen and Feldman, in r²SCAN+rVV10 without spin, by our plane-wave PAW DFT code. That relaxed each cell's atoms again at its volume, to 0.003 eV/Å, and found its force constants by perturbation theory, at 500 eV and Γ. They were interpolated to 4×4×4 wavevectors, with the long-ranged forces of the Born charges. A mode's diffusivity sums its couplings to the others by the heat flux, and we gave that sum's delta function a Gaussian's standard deviation of 1 to 1.1 meV, which is four spacings of the lower half of the modes. The modes have Bose–Einstein statistics, and the structure is frozen at every temperature. Anharmonicity, the long free paths of sound waves, any electrons' heat and a film's interfaces are left out.", "known_error": "It usually reads low, and it failed its check on films. For about 55 bulk oxide glasses at room temperature, it gave a median 0.8 of the measured value, and 0.65 to 1.1 for eight in ten. About a quarter of those were measured as diffusivities, which we multiplied by our own heat capacities. For 19 oxide and nitride films the median was 0.8 too, but that range was 0.5 to 1.6, and it predicted the changes between one laboratory's films no better than assuming none. In–Zn and In–Ga–Zn oxides read 0.45 to 0.75, and no oxide of Hf or Zr could be checked. Other temperatures are nearly unchecked, and the cold values can be much lower still, as Si₃N₄'s was at 100 K.", "numerical_tests": "In tests on three to fourteen oxide cells each, other k-points, a higher cutoff or HSE06 moved the value at 300 K by under 2%. Twice the atoms moved Al₂O₃'s by 2%, and SiO₂'s by −1 ± 8%. VASP's force constants, with our own sum, agreed within 3% in two cells.", "at_300_k_w_per_m_k": 0.865, "its_standard_error_over_the_cells": 0.01, "by_cell_at_300_k_w_per_m_k": {"1": 0.878, "2": 0.863, "3": 0.864, "4": 0.826, "5": 0.841, "6": 0.919}, "thermal_diffusivity_at_300_k_mm2_per_s": 0.371, "by_temperature_w_per_m_k": {"100 K": 0.455, "150 K": 0.624, "200 K": 0.737, "250 K": 0.813, "300 K": 0.865, "400 K": 0.927, "500 K": 0.96, "600 K": 0.98}}, "minimum_thermal_conductivity": {"method": "Cahill and Pohl's formula, for comparison, with the speeds of sound from Voigt's averages of VASP's r²SCAN+rVV10 elastic constants. For those a learned potential proposed how the ions follow a strain.", "known_error": "For about 75 oxides and nitrides, the value at 300 K was a median 1.0 times the measured one, and 0.7 to 1.6 for eight in ten. Such cells' Young's moduli average about a fifth under the measured ones, so the speeds are probably a tenth low.", "longitudinal_and_transverse_speeds_km_per_s": [5.56, 2.88], "at_300_k_w_per_m_k": 0.97, "at_high_temperature_w_per_m_k": 1.1}, "thermodynamics": {"method": "Our harmonic sums over the same r²SCAN+rVV10 modes of our DFT code, at constant volume.", "known_error": "They weren't checked against measurements. They leave out anharmonicity, expansion, the glass transition and the configurational entropy.", "heat_capacity_j_per_g_k": {"100 K": 0.184, "150 K": 0.28, "200 K": 0.352, "250 K": 0.403, "300 K": 0.44, "400 K": 0.486, "500 K": 0.512, "600 K": 0.528}, "vibrational_entropy_at_300_k_j_per_k_and_mole_of_atoms": 20.3, "zero_point_energy_mev_per_atom": 65.5}, "vibrations": {"method": "Our sums over the same harmonic r²SCAN+rVV10 modes and Allen–Feldman diffusivities of our DFT code, with the cells pooled. A participation ratio is 1 where all atoms share a mode's energy equally.", "known_error": "They weren't checked against measurements. In four cells of various glasses, VASP's wavenumbers agreed within about 5 cm⁻¹ (root mean square). So small a cell describes the lowest band poorly, and overstates a localised mode's participation ratio.", "columns": ["per cent of the modes", "their mean diffusivity in mm²/s", "per cent of the conductivity at 300 K", "their mean participation ratio at Γ", "per cent of the infrared intensity at Γ, by the Born charges of every cell"], "by_wavenumber_per_cm": {"0 to 100": [8.0, 0.687, 19.0, 0.28, 1.3], "100 to 200": [20.0, 0.465, 31.0, 0.34, 6.2], "200 to 300": [18.7, 0.339, 19.6, 0.42, 19.4], "300 to 400": [16.3, 0.277, 12.5, 0.36, 31.7], "400 to 500": [14.3, 0.272, 9.4, 0.32, 19.9], "500 to 600": [10.6, 0.266, 5.7, 0.31, 8.0], "600 to 700": [5.8, 0.243, 2.4, 0.2, 4.0], "700 to 800": [2.1, 0.065, 0.2, 0.07, 1.5], "800 to 900": [1.7, 0.037, 0.1, 0.05, 2.2], "900 to 1000": [1.9, 0.06, 0.1, 0.04, 4.3], "1000 to 1100": [0.6, 0.043, 0.0, 0.03, 1.4]}}, "dielectric_response": {"method": "Perturbation theory in r²SCAN+rVV10 by our DFT code, on a shifted 2×2×2 mesh, with the ions' part from the harmonic modes at Γ. One soft mode can dominate that part in a cell, so these are medians over every cell.", "known_error": "These weren't themselves checked against measurements. In 356 oxide cells both constants were a median 2% above those of a method in VASP, whose static constant erred by about 25% against measured oxides. That one was 1.6 to 1.8 times too high for five of nine films with much La or Zr, and only 0.4 to 0.6 of the four highest measured constants, those of Nb₂O₅, SrTa₂O₆, LaLuO₃ and a bismuth borate.", "electronic_dielectric_constant": 3.92, "static_dielectric_constant": 18.1, "mean_born_charges_e": {"Hf": 4.69, "O": -2.38, "Si": 3.26, "Y": 3.75, "Zr": 4.8}}, "notes_on_the_results": {"remarks": ["3 of the 6 melts showed Bragg peaks at first, and ended amorphous only when cooled again, faster."]}, "run_times": ["r²SCAN+rVV10 relaxation, perturbation theory with a field and Allen–Feldman sums in our DFT code, 6 runs (96 to 104 atoms): 566 to 788 s each on 16 vCPUs (AMD EPYC)."]}